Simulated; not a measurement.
{"formula": "Mg3BeAl8O16", "space_group": "P6_3mc", "property": "lattice thermal conductivity", "of": {"temperature_K": 600}, "method": {"name": "the phonons' Boltzmann equation with three-phonon, four-phonon and isotope scattering, and wave-like tunnelling between branches, on forces from r²SCAN", "program": "The DFT code, phono3py 4.13 and FourPhonon 1.3, with our own scripts for the force constants", "known_error": "In our test of r²SCAN near 300 K on 44 crystals that are bonded in three dimensions, it lay typically 13% above single crystals' measured values and 50% above polycrystals', and one in ten was off by a factor of 2."}, "notes": ["The conductivity is a mean over directions, for the perfect lattice as it is at 0 K, whether or not that survives to this temperature.", "The force constants were fitted to the forces in 26 randomly displaced supercells, with Born charges found by perturbation theory with r²SCAN.", "The strongest bonds set the cubic forces' share, which says little of a loosely held atom.", "The carriers' medians are weighted by the heat that each mode carries, and that of the free path needn't be the product of the other two. These medians follow whichever modes still carry the heat, so more scattering can raise them.", "Branches are counted from the lowest at each wavevector.", "The phonons' mesh has 75 wavevectors, and a listed mode's share of the heat is that of all its equivalent wavevectors together. The modes nearest Γ also stand for the longer waves that the mesh misses, so their shares, and those of the lowest frequencies, depend on the mesh.", "Tunnelling between branches is in the conductivity, and is left out of the shares of the heat and of the medians.", "The crystal is taken as perfectly ordered, and any mixing of its elements on one kind of site, as in a solid solution, would usually lower the conductivity, and greatly if their masses differ widely.", "An element's sites are numbered in the order in which the structure lists them.", "Wavevectors q are in the reciprocal axes of the conventional cell.", "The remaining notes are on the crystal's structure and ground state.", "The gap in r²SCAN is typically 20 to 30% too narrow, by our tests."], "caution": "The crystal's structure or ground state is in some doubt; see the notes after the results.", "structure": {"cell": {"a": 5.68, "c": 18.323}, "sites": [["Mg", "2a", 0, 0, 0], ["Mg", "2a", 0, 0, 0.2008], ["Mg", "2b", "1/3", "2/3", 0.2665], ["Be", "2b", "1/3", "2/3", 0.0038], ["Al", "2b", "1/3", "2/3", 0.4506], ["Al", "2b", "1/3", "2/3", 0.733], ["Al", "6c", 0.1669, 0.8331, 0.8609], ["Al", "6c", 0.4984, 0.5016, 0.1066], ["O", "2a", 0, 0, 0.3088], ["O", "2b", "1/3", "2/3", 0.1615], ["O", "2b", "1/3", "2/3", 0.5483], ["O", "2b", "1/3", "2/3", 0.9165], ["O", "6c", 0.1618, 0.8382, 0.4175], ["O", "6c", 0.1853, 0.8147, 0.0476], ["O", "6c", 0.1857, 0.8143, 0.6657], ["O", "6c", 0.4807, 0.5193, 0.8003]], "relaxed_in": "r²SCAN", "starting_structure": "a measured one from the Crystallography Open Database"}, "values": {"conductivity_W_per_m_K": 10, "isotopically_pure_conductivity_W_per_m_K": 10, "conductivity_in_100_nm_grains_W_per_m_K": 7.5, "conductivity_by_axis_within_one_100_nm_grain_W_per_m_K": {"a": 8.0, "b": 8.0, "c": 6.7}, "frequency_below_which_heat_is_carried_in_100_nm_grains_cm-1": {"50%": 143, "90%": 267}, "percent_of_heat_by_the_lowest_three_branches_in_100_nm_grains": 38, "lattice_thermal_diffusivity_mm2_per_s": 2.5, "isochoric_heat_capacity_MJ_per_m3_K": 4.0, "heat_carriers": {"median_free_path_nm": 33, "median_speed_km_per_s": 5.4, "median_lifetime_ps": 4.5, "percent_of_heat_capacity_that_carries_half_the_heat": 0.7}, "frequency_below_which_heat_is_carried_cm-1": {"50%": 131, "90%": 223}, "percent_of_heat_by_frequency_cm-1": {"0 to 100": 38, "100 to 150": 33, "150 to 200": 17, "200 to 250": 4, "250 to 300": 3, "300 to 350": 1, "over 350": 4}, "percent_of_heat_by_branch": {"1": 16, "2": 20, "3": 6, "4": 9, "5": 15, "6": 11, "7 to 168": 24}, "modes_that_carry_the_most_heat": [{"branch": 2, "at": "q = (1/5, 0, 1/3)", "equivalent_wavevectors": 12, "frequency_cm-1": 86, "speed_km_per_s": 6.0, "lifetime_ps": 9.2, "percent_of_heat": 9.4}, {"branch": 6, "at": "q = (1/5, 0, 1/3)", "equivalent_wavevectors": 12, "frequency_cm-1": 144, "speed_km_per_s": 9.1, "lifetime_ps": 3.7, "percent_of_heat": 8.6}, {"branch": 5, "at": "q = (0, 0, 1/3)", "equivalent_wavevectors": 2, "frequency_cm-1": 65, "speed_km_per_s": 11, "lifetime_ps": 29, "percent_of_heat": 6.7}, {"branch": 1, "at": "q = (1/5, 0, 1/3)", "equivalent_wavevectors": 12, "frequency_cm-1": 83, "speed_km_per_s": 5.4, "lifetime_ps": 7.4, "percent_of_heat": 6.0}, {"branch": 5, "at": "q = (1/5, 0, 0)", "equivalent_wavevectors": 6, "frequency_cm-1": 134, "speed_km_per_s": 8.3, "lifetime_ps": 4.7, "percent_of_heat": 5.3}, {"branch": 4, "at": "q = (1/5, 0, 1/3)", "equivalent_wavevectors": 12, "frequency_cm-1": 114, "speed_km_per_s": 6.0, "lifetime_ps": 8.1, "percent_of_heat": 4.8}, {"branch": 2, "at": "q = (1/5, 0, 0)", "equivalent_wavevectors": 6, "frequency_cm-1": 76, "speed_km_per_s": 5.4, "lifetime_ps": 8.6, "percent_of_heat": 4.2}, {"branch": 1, "at": "q = (1/5, 0, 0)", "equivalent_wavevectors": 6, "frequency_cm-1": 71, "speed_km_per_s": 5.2, "lifetime_ps": 8.5, "percent_of_heat": 3.9}], "heat_capacity_weighted_anharmonic_linewidth_percent_of_frequency": 1.7, "cubic_forces_at_classical_thermal_displacements_percent_of_harmonic": 16, "four_phonon_percent_of_heat_carrying_phonons_scattering": 4, "tunnelling_percent_of_conductivity": 14}, "ground_state": {"method": "r²SCAN", "program": "dft", "energy_above_hull_meV_per_atom": 0, "magnetic_order": "none"}, "notes_on_the_results": {"notes": ["The conductivity is the same in every direction, to within 0.1%.", "The conductivity would be 4% higher without four-phonon scattering, and unchanged in the relaxation-time approximation.", "Our own correction for the longest sound waves, which phono3py's mesh samples poorly, gives 12% of the conductivity.", "The grains' walls are taken to scatter every phonon. The conductivity in grains includes 1.4 W/(m K) of tunnelling, which was calculated again with the walls' scattering added to the modes' widths. The values by axis within one grain include tunnelling.", "Tunnelling isn't calculated again for the mean values without four-phonon scattering and with one isotope of each element, but is held at 1.4 W/(m K).", "By the fitted force constants, the lowest optical mode at Γ is 91 cm⁻¹, moving the atoms mostly perpendicular to c, with 47% of its kinetic energy on O (15% on O5) and 42% on Al (23% on Al3); and the lowest mode of the waves that double the cell, at A, is 48 cm⁻¹, moving the atoms mostly perpendicular to c, with 46% of its kinetic energy on O, 39% on Al (15% on Al3 and 15% on Al4) and 13% on Mg. A mode can be low because its atoms are heavy, so these shares needn't show which atom is held most loosely.", "A separate calculation of its harmonic spectrum, by frozen waves, found no imaginary mode at its own wavevectors.", "The remaining notes are on the crystal's structure and ground state.", "Learned potentials relaxed some other structures of this formula and put them higher, and DFT didn't calculate them, so one may still be lower."]}, "run_times": {"this_property": ["Drawing of randomly displaced supercells: 4 s on 4 vCPUs (AMD EPYC).", "r²SCAN single point, 30 runs: from 11 s (168 atoms, 4 k-points) to 58 s (280 atoms, 4 k-points) on 16 vCPUs, summing to 16 min.", "r²SCAN DFPT permittivity and Born charges with their ground state (56 atoms, 32 k-points, further k-points of its own for the field's response): 22 s on 16 vCPUs (AMD EPYC).", "phono3py and FourPhonon, phonon Boltzmann transport with three-phonon scattering and randomly sampled four-phonon processes, after a fit of force constants to given forces (56 atoms, 75 three-phonon q-points): 10 min on 16 vCPUs (AMD EPYC).", "Together these used 7.1 vCPU-hours."]}}